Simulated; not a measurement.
{"formula": "CsPaIrO6", "space_group": "Imma", "property": "electric field gradients and quadrupole couplings", "method": {"name": "r²SCAN", "program": "dft", "known_error": "These runs use the DFT code's usual PAW data, as the ground state did."}, "notes": ["The gradients are for atoms at rest. Vzz is the tensor's principal value of largest size. A coupling is the size of eQVzz/h, for the isotope's tabulated quadrupole moment Q (Stone, IAEA, INDC(NDS)-0833, 2021). A site's number counts its element's sites in the structure's order.", "Spin–orbit coupling is left out, which can move the gradients at and beside Pa and Ir. In our tests it moved some heavy elements' by next to nothing, and Bi's in Bi₂Se₃ by over half.", "The gradients are those of the magnetic state, whose order, uneven filling of the orbitals or slight distortion can give a site a gradient or an asymmetry that the structure's symmetry forbids. Where it makes a site's atoms differ, the largest is given. An NQR line leaves out the hyperfine field of that order, which would split it.", "The gradient at Ir depends on how its open d shell is filled, which spin–orbit coupling, left out here, can change. In our tests on four salts of Fe with nearly degenerate d orbitals, the splittings were mostly 1.6 to 3 times too large.", "The remaining notes are on the crystal's structure and ground state.", "Few compounds of Pa have been made, so a missing competing phase is likelier than usual.", "The ground state's two gaps alone don't show whether spin–orbit coupling has inverted the bands.", "With spin–orbit coupling a gap in r²SCAN is usually too narrow, unless the bands are inverted, so it needn't be nearer the real one than the gap without.", "The magnetic orders were compared without spin–orbit coupling, which is strong on Ir, and can change which is lowest.", "r²SCAN can choose the wrong magnetic order, or give one to a crystal that really has none."], "caution": "Some of these results are doubtful; see the notes after them.", "values": {"sites": {"Cs": {"Vzz_1e21_V_per_m2": -0.34, "asymmetry": 0.91, "isotope": "133Cs", "quadrupole_coupling_size_MHz": 0.028, "highest_NQR_line_MHz": 0.005}, "Pa": {"Vzz_1e21_V_per_m2": null}, "Ir": {"Vzz_1e21_V_per_m2": 11.9, "asymmetry": 0.2, "Vzz_axis": "towards a neighbouring O", "isotope": "191Ir", "quadrupole_coupling_size_MHz": 235, "highest_NQR_line_MHz": 118}, "O1": {"Vzz_1e21_V_per_m2": 10.9, "asymmetry": 0.12, "isotope": "17O", "quadrupole_coupling_size_MHz": 6.76, "highest_NQR_line_MHz": 2.02}, "O2": {"Vzz_1e21_V_per_m2": -0.5, "asymmetry": 0.57, "isotope": "17O", "quadrupole_coupling_size_MHz": 0.311, "highest_NQR_line_MHz": 0.088}, "O3": {"Vzz_1e21_V_per_m2": 7.4, "asymmetry": 0.15, "isotope": "17O", "quadrupole_coupling_size_MHz": 4.58, "highest_NQR_line_MHz": 1.37}}}, "structure": {"cell": {"a": 7.328, "b": 7.936, "c": 10.821}, "sites": [["Cs", "4e", 0, 0.25, 0.6111], ["Pa", "4a", 0, 0, 0], ["Ir", "4c", 0.25, 0.25, 0.25], ["O", "4e", 0, 0.25, 0.2947], ["O", "4e", 0, 0.25, 0.9227], ["O", "16j", 0.2108, 0.0792, 0.1281]], "relaxed_in": "r²SCAN", "starting_structure": "a calculated one from the Alexandria database"}, "ground_state": {"method": "r²SCAN", "program": "dft", "energy_above_hull_meV_per_atom": 29, "magnetic_order": "antiferromagnetic"}, "notes_on_the_results": {"notes": ["In 10²¹ V/m², Vzz comes out as −15.6 (asymmetry 0.40) at Pa. That isn't given as a value, since the f shell may be partly filled, and this calculation can't be relied on for which of its orbitals are filled.", "By Löwdin's projections in the DFT code, Ir's d orbitals hold 6.51 electrons, and dxy + dx²−y² − (dxz + dyz)/2 − dz² is +0.05, with z along the axis of Vzz. These counts move charge from anions to cations, so they compare only between sites with like neighbours, and to about 0.03 electron. A positive imbalance makes Vzz more positive, but uneven p orbitals, which aren't counted, often outweigh it.", "The gradient at Ir is less sure than the known error says.", "Where the asymmetry is near 1, Vzz's sign and axis say little.", "The remaining notes are on the crystal's structure and ground state.", "Without a U, the gap in r²SCAN of a compound with moments on an open d shell can be several times too narrow."]}, "run_times": {"this_property": ["r²SCAN single point with electric field gradients (18 atoms, 5×5×5 k-mesh, spin-polarised): 1.8 min on 4 vCPUs (Intel Xeon).", "r²SCAN single point (18 atoms, 5×5×5 k-mesh, spin-polarised): 37 s on 16 vCPUs (Intel Xeon).", "Together these used 17 vCPU-minutes."]}}